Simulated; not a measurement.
{"formula": "HfZn2Ga5", "space_group": "C2/m", "property": "orbital make-up of the electronic states", "method": {"name": "r²SCAN, with Löwdin's projections of the states", "program": "our DFT code", "known_error": "In our tests on 61 crystals, our DFT code and VASP agreed within 0.05 eV on a centre and 1 point on a share nine times in ten, but another choice of orbitals often changes a share by 10 to 60% of itself, and typically moves a centre by 0.1 eV, or by 0.3 for an early metal's d and 0.7 for a metal's p."}, "notes": ["Our DFT code projects the states on free atoms' orbitals, made orthogonal by Löwdin's method, and our own script averages over energy, so counts and shares are approximate.", "A shell's centre is the mean energy of the middle 80% of its filled states, over all its element's atoms, and its marks are the means around their 10% and 90% points. Its count includes its share of the bonds, so a formally empty shell has one too.", "In our tests against measurement (in arXiv:1505.05245 and arXiv:2007.11150), r²SCAN put the d states of Zn and Cd 1.6 to 3.2 eV too high.", "Energies are from the Fermi level, and states are counted down to −17 eV. A shell may have gaps between its marks, so its centre is a mean and needn't be a level. Weight in a distant band can pull a mark far out, and the centre too.", "Densities of states are of both spins, and are converged to about 5%, except beside narrow peaks and in dips. Those at the Fermi level are averaged over about 0.1 eV, so beside a steep edge they take in its tail.", "The rest of the states lies in shells that aren't named, such as most elements' outer s, or in no orbital, as between the atoms. Most metals' empty p shells aren't projected on, so their neighbours' counts and shares take in part of that weight.", "These states are calculated without spin–orbit coupling, which would split Hf 5d."], "values": {"filled_shells": {"Hf 5d": {"electrons_per_atom": 3.3, "centre_eV": -2.7, "lower_mark_eV": -7.0, "upper_mark_eV": -0.5}, "Zn 3d": {"electrons_per_atom": 10.0, "centre_eV": -7.7, "lower_mark_eV": -8.1, "upper_mark_eV": -7.2}, "Ga 4s": {"electrons_per_atom": 1.1, "centre_eV": -6.42, "lower_mark_eV": -10.3, "upper_mark_eV": -1.9}, "Ga 4p": {"electrons_per_atom": 2.3, "centre_eV": -3.92, "lower_mark_eV": -8.8, "upper_mark_eV": -0.8}}, "states_at_the_fermi_level_per_eV_per_atom": 0.3, "mean_states_per_eV_per_atom_in_ranges_from_the_fermi_level": {"−1.5 to 0 eV": 0.38, "−0.3 to 0 eV": 0.32, "0 to 0.3 eV": 0.26, "0 to 1.5 eV": 0.31}, "shares_at_the_fermi_level_percent": {"Ga 4p": 46, "Hf 5d": 26, "Ga 4s": 13, "Zn 3d": 1, "the rest": 15}, "states_at_the_fermi_level_per_eV_per_atom_of_its_element": {"Hf 5d": 0.63, "Zn 3d": 0.008, "Ga 4s": 0.064, "Ga 4p": 0.22}}, "structure": {"cell": {"a": 17.433, "b": 3.879, "c": 3.961, "beta": 93.05}, "sites": [["Hf", "2a", 0, 0, 0], ["Zn", "4i", 0.258, 0, 0.28], ["Ga", "2d", 0, 0.5, 0.5], ["Ga", "4i", 0.1267, 0, 0.5396], ["Ga", "4i", 0.3763, 0, 0.9588]], "relaxed_in": "r²SCAN", "starting_structure": "a calculated one from the Alexandria database"}, "ground_state": {"method": "r²SCAN", "program": "our DFT code", "energy_above_hull_meV_per_atom": 72, "magnetic_order": "none"}, "notes_on_the_results": {"notes": ["Within 1.5 eV of the Fermi level the density of states, per eV and atom and averaged over about 0.1 eV, is highest (0.46) at −1.45 eV. Within 1.5 eV of the Fermi level it is lowest (0.20) at +0.35 eV.", "The remaining notes are on the crystal's structure and ground state.", "The crystal's relaxation began in space group P-1 with 8 atoms in the primitive cell, and ended within 0.03 Å of the higher symmetry of space group C2/m."]}, "run_times": {"this_property": ["Our DFT code, r²SCAN single point with density of states (8 atoms, 324 k-points, 2,312-point k-mesh for the density of states): 49 s on 16 vCPUs (AMD EPYC)."]}}